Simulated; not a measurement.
{"formula": "CdGa4As4S", "space_group": "R3m", "property": "point defect", "of": {"defect": "Fe on Ga's site", "site": ["Ga", "3a", 0, 0, 0.5984]}, "method": {"name": "HSE06 supercell at one k-point, with the atoms held where r²SCAN left them after a search in PBEsol, and corrected for its size", "program": "VASP 6.6.1, with our DFT code for the band gap and the permittivities, and pydefect 0.10.1 for the correction", "known_error": "Twelve levels of V to Ni in five semiconductors, none an oxide or halide, lay 0.2 eV too near the valence band on average and up to 0.75."}, "notes": ["Where Fe has a partly filled d or f shell, its levels are less sure, since its structures and spins are r²SCAN's, and a hybrid too can misplace such a shell.", "Only the nearest neighbours are listed, so longer bonds may be left out."], "structure": {"cell": {"a": 4.02, "c": 49.762}, "sites": [["Cd", "3a", 0, 0, 0], ["Ga", "3a", 0, 0, 0.1997], ["Ga", "3a", 0, 0, 0.4016], ["Ga", "3a", 0, 0, 0.5984], ["Ga", "3a", 0, 0, 0.8006], ["As", "3a", 0, 0, 0.0521], ["As", "3a", 0, 0, 0.2492], ["As", "3a", 0, 0, 0.4512], ["As", "3a", 0, 0, 0.8502], ["S", "3a", 0, 0, 0.6447]], "relaxed_in": "r²SCAN", "starting_structure": "a calculated one from the Materials Project"}, "values": {"host_band_gap_eV": 1.24, "stable_charges": [0, -1], "transition_levels": [{"charges": "0/-1", "above_valence_band_eV": 0.29, "below_conduction_band_eV": 0.95}]}, "ground_state": {"method": "r²SCAN", "program": "our DFT code", "energy_above_hull_meV_per_atom": 7, "magnetic_order": "none"}, "notes_on_the_results": {"notes": ["Charges from +1 to −3 were calculated, in a supercell of 70 atoms whose images lie 10.6 Å apart. There, at one mean-value k-point, away from Γ, VASP relaxed 26 defect structures with PBEsol, and then, with r²SCAN, the best at each charge that the defect held. A relaxation stops, often at its first step in the second functional, once it is predicted to gain under 4 meV more in the first or 8 meV in the second, and that gain is counted. One that runs out of steps may have up to 50 meV left. The size correction (after Kumagai and Oba) uses a static permittivity of 12.7 to 13.0 by axis. Of three sites it is on the one that is lowest at a charge of −1, by 0.17 and 0.43 eV in PBEsol. Its other charges were started only there, and on another site its levels may differ. Of the four sites that Ga has, only three were calculated.", "VASP then ran HSE06 on three of the defect's structures and on the perfect cell, with the atoms held. Those are the states that were stable in r²SCAN or might become so, and the hybrid hasn't tested any other charge. The valence-band top is the perfect cell's highest level, moved by r²SCAN's step from its k-point to the true top, and the gap of 1.2 eV is HSE06's by our DFT code.", "As the Fermi level rises through the gap, the defect's charge goes from 0 to −1. (0/−1) lies 0.29 eV above the valence-band top and 0.95 eV below the conduction-band bottom. No positive state was found to be stable in the gap.", "Counting from the valence-band top, the study from r²SCAN's energies, in the same gap, has (0/−1) at 0.52 eV.", "At a charge of −1, with four unpaired electrons and 95% of the atoms' spin on one Fe, it has 1 S at 2.26 Å and 3 As at 2.43 Å, where Ga had 1 S at 2.30 Å and 3 As at 2.45 Å. At a charge of 0, with five unpaired electrons and 86% of the atoms' spin on one Fe, it has 1 S at 2.24 Å and 3 As at 2.44 Å, where Ga had 1 S at 2.30 Å and 3 As at 2.45 Å.", "The remaining notes are on the crystal's structure and ground state.", "At its size, the gap in r²SCAN is typically 20 to 40% too narrow, by our tests, and can be under half the real one."]}, "run_times": {"this_property": ["Our DFT code, r²SCAN single point (10 atoms, 49 k-points): 11 s on 4 vCPUs (AMD EPYC).", "Our DFT code, HSE06 single point (10 atoms, 100 k-points): 47 min on 16 vCPUs (AMD EPYC).", "Our DFT code, r²SCAN single point with band energies (10 atoms, 100 k-points, bands at 4 k-points): 13 s on 4 vCPUs (AMD EPYC).", "Our DFT code, r²SCAN DFPT Γ-point phonons, permittivity and Born charges with their ground state (10 atoms, 121 k-points, 484-point k-mesh for the density and further k-points of its own for the field's response): 3.7 min on 16 vCPUs (AMD EPYC).", "pydefect, finite-size charge corrections, 29 runs: 2 to 3 s each on 4 vCPUs, summing to 59 s.", "Its runs, timed or not, include those on the perfect crystal, and the semilocal search for the defect's structures."]}}